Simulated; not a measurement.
{"material": "amorphous Y₂O₃", "defect": "interstitial Cu", "method": "These results are calculated by density functional theory, in the hybrid HSE06 unless a key names another functional. The film is modelled by 6 periodic cells, with no surface, which were chosen from 12 for a low energy and a wide gap. First the learned potential PET-MAD-S 1.6 quenched them from the melt at about 600 K/ps, with springs to keep hot anions from pairing. r²SCAN then aged each by keeping whichever of over 100 local disturbances lowered it, and r²SCAN+rVV10 relaxed it to zero stress. Plain r²SCAN then relaxed its atoms once more. Each site is a random hollow of a cell. The film only relaxes about the defect, and isn't melted or annealed with it, so an impurity that was there during growth may be bonded otherwise. The search can move the defect by a bond or more, and to another place at each charge. Our plane-wave PAW DFT code relaxed each charge at fixed volume and spin, first in r²SCAN (500 eV) from distorted starts and from the neighbouring charges' structures, and then in HSE06 (450 eV) from the best of those, at the k-point (¼, ¼, ¼), with Γ too for the band edges. Spin–orbit coupling and zero-point motion are left out. Charged cells have Kumagai and Oba's correction, and vertical levels that of Gake et al., both in our own code, with the film's dielectric constants from perturbation theory in r²SCAN, at Γ in one to three of its cells.", "known_error": "In our tests, mostly on vacancies, H and main-group guests in oxides and nitrides, a site's thermodynamic level in HSE06 moved by 0.05 eV in VASP at the same structures (root mean square), by 0.2 in a cell four times as large, and by 0.2 with 60% more starts, which moved a mean of six sites by 0.1. Most hardly moved, and a few by 1 eV or more. Those starts moved HSE06's vertical levels by 0.4 eV, and formation energies in both HSE06 and r²SCAN by 0.2, apart from two sites in Si₃N₄. Where we compared them, HSE06's gaps of such cells lay from about 1.5 eV under measured ones (SiO₂ and AlN) to about 1 over (Nb₂O₅), so whether a level near an edge is in a real film's gap isn't settled.", "check_against_measurements": "In HSE06, eleven vertical levels in amorphous oxides were 0.9 eV from measured absorption, photoemission and detrapping energies (root mean square), which misses our bar of 0.6, though an absorption also has the attraction that these leave out. The error in a change was 1.2 eV, against 2.1 for predicting none. HSE06's thermodynamic levels in two silicate glasses failed against redox potentials in melts: under 80% of pairs were in order, and changes were worse than predicting none. A melt compensates each charge and these cells don't, and the errors follow the defect's charge, by about 1 eV for each unit.", "definitions": "A level is the Fermi level at which two relaxed charges are equal in energy, whatever barrier lies between them. A vertical level keeps the atoms of its first charge, and has no attraction between electron and hole. Each method's edges are its own highest filled and lowest empty levels of the same cell with nothing added. They can be tail states, and they and the film's own traps can lie on the miscoordinated atoms that a fast quench leaves. U is the level at which a charge gains an electron less that at which it loses one. It is given only at sites where every carrier is on or beside the defect, and the spin on the Cu changes in both steps with no bond between anions made or broken, so its mean needn't be the difference of the mean levels. A carrier counts as spread if under about half of it lies in a sphere of 15 atoms' volume. So small a cell can't hold a shallow, hydrogen-like state. A state with no unpaired electron is spin-restricted. Each method has its own state of each charge, which is the lowest that it found, except that one with a spread carrier has to be 0.7 eV lower to count, and one with a carrier trapped elsewhere 0.5 eV. Charges that weren't tried can be lower, as the film itself can trap further carriers. A bond is any contact within 0.45 Å of the covalent radii's sum that no third atom bridges at over 80°. Formation energies have the Fermi level at the method's own valence edge, and exchange atoms with fcc Cu. They leave out what the glass itself gained, where undoing the defect shows a gain. If the Cu held all the change, its formal valence would be the charge. An atom's spin or share is that in its Voronoi cell.", "charges_tried": ["+3", "+2", "+1", "0", "−1"], "site": "6 of 6", "place_angstrom": [1.11, 5.22, 5.15], "the_host_cells_atoms_by_number_of_bonds_in_r2scan": {"O": {"3": 6, "4": 49, "5": 8}, "Y": {"5": 8, "6": 24, "7": 10}}, "structure_before_relaxing_made_from_the_r2scan_host": {"lattice_angstrom": [[11.605, -0.215, 0.183], [-0.215, 11.305, 0.391], [0.176, 0.379, 11.772]], "positions_angstrom": {"O1": [-0.41, 0.93, 12.12], "O2": [6.47, 3.55, 2.12], "O3": [4.42, 1.13, 8.62], "O4": [11.68, 0.71, 3.46], "O5": [8.88, 2.9, -0.3], "O6": [1.23, 11.81, 10.19], "O7": [3.0, 3.74, 3.3], "O8": [2.15, 9.4, 5.01], "O9": [9.16, 2.16, 5.66], "O10": [8.47, 10.74, 4.76], "O11": [7.64, 7.24, 1.96], "O12": [4.98, 7.55, 0.39], "O13": [8.04, 4.28, 8.83], "O14": [4.86, 3.92, 7.53], "O15": [8.66, 6.51, 5.47], "O16": [3.49, 5.86, 12.77], "O17": [0.85, 2.41, 6.83], "O18": [4.83, 4.09, 11.11], "O19": [11.3, 9.47, 8.98], "O20": [5.01, 6.1, 3.46], "O21": [5.11, 1.3, 1.24], "O22": [7.23, 9.46, 10.69], "O23": [4.6, -0.33, 10.94], "O24": [2.34, 4.78, 6.67], "O25": [6.36, 1.34, 4.34], "O26": [8.98, 1.95, 2.37], "O27": [11.36, -3.45, 5.2], "O28": [9.47, 0.13, 8.79], "O29": [1.27, 5.85, 9.19], "O30": [10.18, 9.02, 3.08], "O31": [7.47, 10.83, 1.96], "O32": [4.38, 6.94, 6.11], "O33": [2.37, 1.24, 0.44], "O34": [9.74, 6.92, 9.36], "O35": [5.02, 9.41, 8.68], "O36": [10.98, -0.19, 6.25], "O37": [11.0, 2.53, 9.35], "O38": [3.23, 0.76, 3.18], "O39": [2.44, 7.26, 3.02], "O40": [6.64, 6.77, 8.23], "O41": [6.85, 1.7, 10.5], "O42": [1.17, 6.44, 0.11], "O43": [11.4, 6.46, 3.01], "O44": [8.24, 9.14, 7.31], "O45": [4.02, 2.17, 5.59], "O46": [4.13, 6.34, 9.62], "O47": [10.5, 8.8, 11.59], "O48": [11.62, 3.65, 3.72], "O49": [10.12, 5.8, 12.34], "O50": [1.66, 9.56, 1.69], "O51": [8.98, 4.79, 3.36], "O52": [2.45, 3.23, 9.67], "O53": [2.2, -0.04, 7.03], "O54": [4.93, 9.97, 5.59], "O55": [4.92, 9.47, 2.63], "O56": [7.24, 1.13, 7.72], "O57": [1.97, 8.42, 8.15], "O58": [10.48, 4.89, 6.88], "O59": [6.31, 4.12, 5.04], "O60": [6.84, 8.33, 4.67], "O61": [0.95, 3.95, 12.55], "O62": [1.82, 8.77, -0.97], "O63": [6.85, 6.02, 11.0], "Y64": [6.01, 2.39, 6.48], "Y65": [12.11, 10.28, 11.99], "Y66": [0.63, 9.45, 6.77], "Y67": [9.24, 9.2, 9.6], "Y68": [9.89, -0.1, 2.38], "Y69": [11.25, 1.9, 5.21], "Y70": [2.97, 6.59, 7.81], "Y71": [7.95, 2.93, 3.99], "Y72": [4.27, 2.02, 10.8], "Y73": [4.12, 8.07, 4.18], "Y74": [10.21, 3.65, 1.7], "Y75": [6.04, 11.23, 9.72], "Y76": [6.54, 8.94, 1.12], "Y77": [1.57, 5.32, 2.31], "Y78": [12.02, 4.1, 8.07], "Y79": [7.13, 6.16, 3.88], "Y80": [2.92, 10.37, 9.27], "Y81": [4.12, 4.8, 5.22], "Y82": [8.73, 6.05, 7.61], "Y83": [3.48, 10.9, 1.71], "Y84": [4.79, 2.4, 3.14], "Y85": [0.05, 0.7, 8.11], "Y86": [0.46, 7.74, 9.99], "Y87": [3.21, 11.25, 5.59], "Y88": [0.73, 8.62, 3.51], "Y89": [3.0, 2.51, 7.56], "Y90": [2.8, 7.74, 0.74], "Y91": [7.24, 1.73, 0.84], "Y92": [6.44, 10.56, 4.01], "Y93": [8.85, 5.36, 10.76], "Y94": [1.61, 2.08, 2.36], "Y95": [0.57, 1.98, -0.86], "Y96": [9.12, 8.68, 5.16], "Y97": [5.59, 5.66, 12.82], "Y98": [9.82, 7.26, 1.63], "Y99": [5.84, 4.81, 9.26], "Y100": [2.65, 5.15, 10.88], "Y101": [10.55, 5.49, 4.78], "Y102": [6.04, 8.44, 6.84], "Y103": [8.75, 2.23, 9.43], "Y104": [8.59, 11.41, 6.92], "Y105": [5.78, 7.83, 10.08], "Cu106": [1.11, 5.22, 5.15]}}, "gap_in_hse06_ev": 5.1, "gap_in_r2scan_ev": 4.08, "levels": [{"charges": "+3/+2", "above_valence_edge_in_hse06_ev": 0.49, "below_conduction_edge_in_hse06_ev": 4.61, "above_valence_edge_in_r2scan_ev": 0.14}, {"charges": "+2/+1", "above_valence_edge_in_hse06_ev": 1.85, "below_conduction_edge_in_hse06_ev": 3.25, "above_valence_edge_in_r2scan_ev": 1.01}, {"charges": "+1/0", "above_valence_edge_in_hse06_ev": 4.23, "below_conduction_edge_in_hse06_ev": 0.87, "above_valence_edge_in_r2scan_ev": 3.41}, {"charges": "0/−1", "above_valence_edge_in_hse06_ev": 3.53, "below_conduction_edge_in_hse06_ev": 1.58, "above_valence_edge_in_r2scan_ev": 2.71}, {"charges": "+1/−1", "above_valence_edge_in_hse06_ev": 3.88, "below_conduction_edge_in_hse06_ev": 1.23, "above_valence_edge_in_r2scan_ev": 3.06}], "vertical_levels": [{"from_charge": "+3", "to_charge": "+2", "above_valence_edge_in_hse06_ev": 1.84, "below_conduction_edge_in_hse06_ev": 3.26}, {"from_charge": "+2", "to_charge": "+3", "above_valence_edge_in_hse06_ev": -0.67, "below_conduction_edge_in_hse06_ev": 5.77, "notes_on_hse06": ["Here it lies within the valence band."]}, {"from_charge": "+2", "to_charge": "+1", "above_valence_edge_in_hse06_ev": 3.7, "below_conduction_edge_in_hse06_ev": 1.41}, {"from_charge": "+1", "to_charge": "+2", "above_valence_edge_in_hse06_ev": 0.09, "below_conduction_edge_in_hse06_ev": 5.01}, {"from_charge": "0", "to_charge": "+1", "above_valence_edge_in_hse06_ev": 2.99, "below_conduction_edge_in_hse06_ev": 2.11}, {"from_charge": "0", "to_charge": "−1", "above_valence_edge_in_hse06_ev": 5.22, "below_conduction_edge_in_hse06_ev": -0.11, "notes_on_hse06": ["Here it lies within the conduction band."]}, {"from_charge": "−1", "to_charge": "0", "above_valence_edge_in_hse06_ev": 2.25, "below_conduction_edge_in_hse06_ev": 2.85}], "u_by_charge_in_hse06_ev": {"+2": 1.36, "+1": 2.38, "0": -0.7}, "states_in_hse06": [{"charge": "+3", "unpaired_electrons": 0, "carriers": "on or beside the defect", "lowest_of_the_charges_tried_at_fermi_levels": "below 0.49 eV", "formation_energy_in_r2scan_ev": -2.25, "correction_included_in_hse06_ev": 1.14, "bonds_of_the_added_Cu": "O at 1.76, O at 1.85, O at 1.86, O at 1.90 Å", "other_minima": [{"uncorrected_energy_over_this_in_hse06_ev": -0.1, "unpaired_electrons": 2, "carriers": "some trapped elsewhere in the film"}], "unpaired_electrons_tried_in_either_method": [0, 2], "starts": {"HSE06": 2, "r²SCAN": 21}, "largest_force_ev_per_angstrom": 0.049, "relaxed_positions_of_atoms_that_moved_over_0.15_angstrom": {"O1": [-0.18, 1.04, 12.36], "O3": [4.29, 0.99, 8.89], "O4": [11.54, 0.49, 3.55], "O7": [2.89, 4.46, 4.17], "O9": [8.94, 2.1, 5.67], "O12": [4.95, 7.33, 0.43], "O14": [5.0, 3.74, 7.53], "O16": [3.74, 4.53, 13.35], "O17": [0.89, 2.64, 6.55], "O18": [4.87, 4.11, 10.95], "O20": [5.1, 6.13, 3.64], "O23": [4.73, -0.63, 11.19], "O24": [2.44, 4.66, 6.76], "O25": [6.29, 1.46, 4.11], "O32": [4.35, 7.07, 6.24], "O33": [2.42, 1.18, 0.3], "O38": [3.1, 0.99, 3.15], "O39": [2.56, 7.35, 2.89], "O42": [1.89, 6.24, 0.34], "O48": [12.13, 3.38, 4.05], "O49": [10.28, 5.88, 12.14], "O51": [9.18, 4.76, 3.29], "O52": [2.35, 3.28, 9.57], "O56": [7.12, 1.03, 7.74], "O58": [10.62, 4.99, 6.89], "O59": [6.55, 4.22, 5.13], "O61": [0.82, 3.86, 12.59], "Y64": [6.16, 2.32, 6.3], "Y69": [11.02, 1.7, 5.17], "Y72": [4.41, 2.02, 10.9], "Y74": [10.14, 3.67, 1.47], "Y77": [1.8, 5.31, 2.34], "Y81": [4.53, 5.0, 5.53], "Y84": [4.61, 2.64, 2.98], "Y89": [3.13, 2.39, 7.65], "Y90": [2.92, 8.04, 0.75], "Y94": [1.27, 1.74, 2.12], "Y97": [5.61, 5.53, 12.75], "Y100": [2.81, 5.06, 10.86], "Cu106": [1.7, 3.81, 5.29]}}, {"charge": "+2", "unpaired_electrons": 1, "carriers": "on or beside the defect", "lowest_of_the_charges_tried_at_fermi_levels": "above 0.49 eV and below 1.85 eV", "formation_energy_in_r2scan_ev": -2.11, "correction_included_in_hse06_ev": 0.6, "bonds_of_the_added_Cu": "O at 1.87, O at 1.96, O at 1.99, O at 2.01 Å", "atoms_with_most_spin": [{"atom": "Cu106", "spin": 0.68}, {"atom": "O7", "spin": 0.1, "from_the_added_atom_angstrom": 1.9, "bonds": "Cu at 1.87, Y at 2.21, Y at 2.32, Y at 2.38 Å"}], "unpaired_electrons_tried_in_either_method": [1], "starts": {"HSE06": 1, "r²SCAN": 15}, "largest_force_ev_per_angstrom": 0.036, "relaxed_positions_of_atoms_that_moved_over_0.15_angstrom": {"O1": [-0.18, 1.05, 12.37], "O3": [4.29, 0.96, 8.9], "O4": [11.5, 0.52, 3.57], "O7": [3.02, 4.15, 3.99], "O9": [8.91, 2.1, 5.67], "O12": [4.94, 7.33, 0.41], "O14": [4.99, 3.75, 7.53], "O16": [3.72, 4.67, 13.15], "O17": [0.87, 2.53, 6.63], "O18": [4.99, 4.09, 10.93], "O20": [5.08, 6.17, 3.64], "O23": [4.8, -0.65, 11.23], "O25": [6.24, 1.47, 4.09], "O32": [4.34, 7.06, 6.24], "O33": [2.4, 1.14, 0.32], "O38": [3.08, 0.98, 3.15], "O42": [1.78, 6.28, 0.31], "O45": [4.06, 2.02, 5.73], "O48": [11.88, 3.52, 4.03], "O49": [10.27, 5.88, 12.17], "O56": [7.11, 1.02, 7.73], "O59": [6.48, 4.21, 5.1], "O61": [0.84, 3.85, 12.62], "Y64": [6.14, 2.31, 6.31], "Y69": [11.0, 1.75, 5.2], "Y74": [10.16, 3.68, 1.53], "Y77": [1.8, 5.27, 2.36], "Y81": [4.45, 4.97, 5.46], "Y84": [4.57, 2.68, 2.96], "Y89": [3.12, 2.41, 7.67], "Y90": [2.9, 8.01, 0.78], "Y94": [1.24, 1.72, 2.12], "Y97": [5.67, 5.55, 12.71], "Y99": [5.95, 4.82, 9.13], "Y100": [2.86, 5.07, 10.93], "Cu106": [1.69, 3.73, 5.24]}}, {"charge": "+1", "unpaired_electrons": 0, "carriers": "on or beside the defect", "lowest_of_the_charges_tried_at_fermi_levels": "above 1.85 eV and below 3.88 eV", "formation_energy_in_r2scan_ev": -1.1, "correction_included_in_hse06_ev": 0.25, "bonds_of_the_added_Cu": "O at 1.86, O at 1.89, O at 2.33 Å", "unpaired_electrons_tried_in_either_method": [0, 2], "starts": {"HSE06": 1, "r²SCAN": 16}, "largest_force_ev_per_angstrom": 0.019, "relaxed_positions_of_atoms_that_moved_over_0.15_angstrom": {"O48": [11.78, 3.66, 3.92], "Y69": [11.18, 1.77, 5.24], "Y81": [4.33, 4.87, 5.26], "Cu106": [1.49, 4.23, 5.05]}}, {"charge": "0", "unpaired_electrons": 1, "carriers": "on or beside the defect", "formation_energy_in_r2scan_ev": 2.3, "bonds_of_the_added_Cu": "O at 1.96, O at 2.04, O at 2.37, Y at 2.87 Å", "atoms_with_most_spin": [{"atom": "Cu106", "spin": 0.36}], "unpaired_electrons_tried_in_either_method": [1], "starts": {"HSE06": 1, "r²SCAN": 11}, "largest_force_ev_per_angstrom": 0.019, "relaxed_positions_of_atoms_that_moved_over_0.15_angstrom": {"O24": [2.42, 4.63, 6.75], "O39": [2.5, 7.38, 2.84], "O48": [11.72, 3.61, 3.87], "Y81": [4.31, 4.86, 5.29], "Cu106": [1.53, 4.47, 5.01]}}, {"charge": "−1", "unpaired_electrons": 0, "carriers": "on or beside the defect", "lowest_of_the_charges_tried_at_fermi_levels": "above 3.88 eV", "formation_energy_in_r2scan_ev": 5.02, "correction_included_in_hse06_ev": -0.06, "bonds_of_the_added_Cu": "O at 2.04, Y at 2.78, Y at 2.80, Y at 2.91, Y at 3.55, Y at 3.57 Å", "unpaired_electrons_tried_in_either_method": [0], "starts": {"HSE06": 1, "r²SCAN": 17}, "largest_force_ev_per_angstrom": 0.027, "relaxed_positions_of_atoms_that_moved_over_0.15_angstrom": {"O14": [4.99, 3.81, 7.57], "O24": [2.53, 4.67, 6.91], "O39": [2.51, 7.42, 2.81], "Y77": [1.68, 5.37, 2.52], "Y81": [4.27, 4.8, 5.31], "Cu106": [1.62, 5.71, 5.41]}}]}